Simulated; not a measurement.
{"formula": "Ta4AlGeC2", "space_group": "P-6m2", "property": "optical response and colour of a metal", "method": {"name": "r²SCAN", "program": "dft", "known_error": "In our tests on 21 metals, its reflectance near 633 nm missed the measured one by 4 percentage points in the median, but by 19 to 28 in copper, TiN and AuAl₂, and in an earlier test by 38 in VN."}, "notes": ["The spectrum is that of independent particles, without local fields or spin–orbit coupling. The free electrons' damping isn't calculated, but taken as 0.1 eV. The transitions between bands are smeared by 0.1 eV, and their lifetimes, which would smooth peaks and dips, are left out.", "A reflectance is a flat surface's at normal incidence, and the colour is that of its mirror reflection in daylight. They and ε are means over polarisations. The film is free-standing and has that mean ε, and the sunlight is AM1.5G. The sphere is far smaller than the wavelength, and a value for a range is a mean over photon energy. The dip is the lowest clear local minimum from 390 to 750 nm, and its place is only rough.", "The lowest plasmon is taken as the first energy at which ε₁ rises through zero with an ε₂ under 2, or under 5 if that zero is sharp. The strongest peak of energy loss can lie far higher. Over 8 eV ε₁ often grazes zero, so the plasmon can be many eV wide, and another zero could have counted. Its energy hasn't been tested against measurement."], "structure": {"cell": {"a": 3.157, "c": 13.175}, "sites": [["Ta", "2g", 0, 0, 0.3494], ["Ta", "2h", "1/3", "2/3", 0.166], ["Al", "1a", 0, 0, 0], ["Ge", "1d", "1/3", "2/3", 0.5], ["C", "2i", "2/3", "1/3", 0.2574]], "relaxed_in": "r²SCAN", "starting_structure": "a calculated one from the Open Quantum Materials Database"}, "values": {"unscreened_plasma_energy_of_free_electrons_eV": 4.58, "least_unscreened_plasma_energy_over_polarisations_eV": 2.1, "polarisation_of_plasmon_and_onset": "across c", "lowest_plasmon_eV": 21.52, "interband_onset_eV": null, "reflectance_percent": {"450 nm": 45, "550 nm": 46, "633 nm": 56, "650 nm": 57}, "permittivity_at_633_nm": {"ε1": -2.1, "ε2": 17}, "dip_in_reflectance": {"wavelength_nm": 500, "reflectance_percent": 42}, "interband_ε2": {"0.5 eV": 40, "0.75 eV": 36, "1 eV": 39, "1.25 eV": 24, "1.5 eV": 27, "2 eV": 16, "3 eV": 15, "5 eV": 9.6}, "plasmonic_quality_−ε1/ε2_at_633_nm": 0.12, "colour_CIELAB": {"L*": 75, "a*": 7, "b*": 4, "C*": 8}, "sunlight_absorbed_by_an_opaque_piece_percent": 43, "daylight_through_a_10_nm_film_percent": 30, "width_of_hyperbolic_range_eV": 0.0, "absorption_of_a_small_sphere_in_water_um2_per_um3": {"400 to 700 nm": 14, "700 to 1350 nm": 4.9}, "mean_interband_ε2_from_800_to_2500_nm": 33}, "ground_state": {"method": "r²SCAN", "program": "dft", "energy_above_hull_meV_per_atom": 37, "magnetic_order": "none"}, "notes_on_the_results": {"notes": ["The free electrons' plasma energy is 4.58 eV (5.4 across c and 2.1 along c). The plasmon is given for light polarised across c, where the crystal conducts best. That polarisation's ε₁ first rises through zero at 1.27 eV, but with an ε₂ of 18 that is too damped to count as a plasmon. The lowest zero that is sharp, or has little loss, is the plasmon at 21.52 eV.", "Up to 8 eV, the mean ε₂ of the transitions between bands has local peaks of 32 at 1.6 eV and 17 at 3.6 eV. For light polarised across c, the ε₂ of the transitions between bands is already over 1 at 0.3 eV, the lowest energy that is looked at, so no onset is given. A clear window, in which it stays under 1 just above the plasmon, is looked for only where the plasmon lies under 5 eV.", "At 633 nm, by axis, ε is −6.1 + 17i across c and 5.9 + 19i along c. Depending on the polarisation, it reflects 59% across c and 48% along c, a contrast of 11 points.", "Between 0.5 and 5 eV, a small sphere of it in water absorbs with its most prominent peak at 2.27 eV, where its cross-section for each volume is 17 μm² per μm³ and ε is −0.28 + 11i for the polarisation that absorbs most. By 5 eV that cross-section has risen further, to 47. The sphere's plasmon needs ε₁ near −3.5 and a small ε₂.", "From 5.78 eV to 7.08 eV, ε₁ is negative for one polarisation and positive for another, and that is the widest of several such stretches. But to count as hyperbolic it has to be larger in size than ε₂ in both, and no such range is 0.05 eV wide. Within that stretch it comes nearest at 6.36 eV, where ε is −2.3 + 8.6i across c and 3.8 + 8.4i along c."]}, "run_times": {"this_property": ["r²SCAN single point with independent-particle optics (8 atoms, 784 k-points, 96 bands, k·p interpolation between the k-points): 86 s on 4 vCPUs (AMD EPYC)."]}}